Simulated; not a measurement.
{"formula": "CsUS3", "space_group": "P6_3/mmc", "property": "magnetic ground state among collinear orders", "method": {"name": "r²SCAN+rVV10", "program": "dft", "known_error": "On compounds of Ce, Yb and the actinides in our tests, it told rightly whether a magnet has a net moment or is an antiferromagnet in 29 of 41, and gave moments to 30 of 43 that have no magnetic order. Its competing phases and elements may have used any of our builds. Put on one zero, their energies agreed within 0.13 meV per atom in nine of ten, but about one magnetic run in fifty ended in another state."}, "notes": ["The moments are spins alone, and a site's is that within a sphere whose radius is about 0.4 of its atom's shortest bond.", "The values with spin–orbit coupling rest on a further run, with no atom moved and the spins started along c. All the others leave it out. A small change in an actinide's spin doesn't show that the coupling matters little.", "A partly filled 5f shell has several states in r²SCAN, and a calculation can end in one that is up to 0.1 eV per atom above the lowest, with another gap and another ranking of the magnetic orders.", "The moments on uranium are the spins alone, without the orbital moment, which opposes the spin and is usually as large or larger. The real moments on uranium, and their order, may be quite different, or they may vanish.", "r²SCAN puts the filled 5f levels of uranium too high and the empty ones too low, so the real gap may be much wider than r²SCAN's.", "With spin–orbit coupling a gap in r²SCAN+rVV10 is usually too narrow, so it needn't be nearer the real one than the gap without."], "caution": "Some of these results are doubtful; see the notes after them.", "structure": {"cell": {"a": 7.365, "c": 6.784}, "sites": [["Cs", "2c", "1/3", "2/3", 0.25], ["U", "2a", 0, 0, 0], ["S", "6h", 0.8424, 0.6848, 0.25]], "relaxed_in": "r²SCAN+rVV10", "starting_structure": "a calculated one from the Alexandria database"}, "values": {"magnetic_order": "antiferromagnetic", "kind_of_order_is_decided_in_this_method": true, "net_moment_μB_per_formula_unit": 0.0, "site_moments_μB": {"U": [1.16, -1.16], "S": [0.08, -0.08, 0.0]}, "with_spin_orbit": {"sizes_of_spin_moments_μB": {"U": 1.05}}, "without_it_on_the_same_k_points": {"sizes_of_spin_moments_μB": {"U": 1.16}}, "list_of_orders": [{"order": "the ground state's order (spins opposed in half of the U–U pairs at 3.39 Å and 2/3 at 7.37 Å)", "energy_meV_per_magnetic_atom": -4.4}, {"order": "spins opposed in all of the U–U pairs at 3.39 Å and 2/3 at 7.37 Å", "energy_meV_per_magnetic_atom": -3.8}, {"order": "spins opposed in half of the U–U pairs at 3.39 Å and none at 7.37 Å", "energy_meV_per_magnetic_atom": -3.7}, {"order": "spins opposed in all of the U–U pairs at 3.39 Å and none at 7.37 Å", "energy_meV_per_magnetic_atom": -2.9}, {"order": "parallel spins", "energy_meV_per_magnetic_atom": 0}]}, "ground_state": {"method": "r²SCAN+rVV10", "program": "dft", "energy_above_hull_meV_per_atom": 23}, "notes_on_the_results": {"notes": ["By their coarse meshes of k-points, the list's energies can be several meV off.", "Spins are opposed in half of the U–U pairs at 3.39 Å. The spins form (101) layers 2.3 Å apart, two up and two down.", "This is the lowest state found from seven collinear starts. The list's distances and energies, per U, are from rougher runs with fewer k-points, on the structure relaxed from parallel spins. With the full k-points, and relaxed only where that promised a gain, this state lies 4.4 meV per U below parallel spins. Relaxing this order promised next to no gain, so its structure is the one to which the parallel start relaxed. The list leaves out further states, from −0.5 up."]}}